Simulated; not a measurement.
{"property": "hyperfine couplings of a paramagnetic defect, as ESR and ENDOR would see them", "host": "monoclinic HfO₂", "formula": "HfO2", "defect": "Se on a site of O", "symbol": "Se_O", "charge": -1, "spin_S": "1/2", "lies_on": "site 2 of O's 2 kinds (3 Hf at a mean 2.08 Å in the crystal)", "method": "Every coupling is calculated by DFT, and not measured, in the plane-wave PAW program VASP 6.6.1 (a patched build), with the tensors as in Szász, Hornos, Marsman and Gali (Phys. Rev. B 88, 075202). Each is under its method's name: the screened hybrid HSE06; DD-PBE0, an unscreened hybrid with a share of 1/ε∞ = 0.22 of exact exchange (with ε∞ from r²SCAN in our DFT code); the meta-GGA r²SCAN; or the GGA PBEsol. With less exact exchange a trapped carrier tends to spread further. The cell has 144 sites, on r²SCAN's lattice from our DFT code, with the Γ point alone, a cutoff of 400 eV and the PAW files Hf_sv, O and Se_GW. The starting structure and the spin came from an earlier search over sites, shapes and spins, in r²SCAN and HSE06 in our DFT code. HSE06 relaxed it at that spin, aiming at forces under 0.05 eV/Å. Each method was then made self-consistent at that one structure and spin, from HSE06's orbitals. The contact term includes VASP's perturbative term for the core's polarisation at O, which VASP finds with a GGA's potential in every method. It leaves out the frozen core's polarisation at Hf and Se. No quadrupole coupling is given for Hf, as the field gradient there depends too much on the PAW file or on spin–orbit coupling. The calculation is scalar-relativistic, with no spin–orbit coupling, and so has no g shift and no orbital term. It has no vibrations either. Nuclear spins, moments and abundances are from EasySpin's table, after Stone (IAEA INDC(NDS)-0658 and 0650).", "lab_check": "Couplings of a host's own d metal, or of a guest like it, with spin in its d shell are hardly checked, and may be as poor as those of other transition metals. For transition-metal guests' own nuclei, the method missed its check against 28 measured couplings: HSE06's median error in a coupling's size was 39%, with 8 within 30%. DD-PBE0's was 39%, r²SCAN's 51% and PBEsol's 48%. Even the 16 d³ and d⁵ ions of V to Fe, which have little orbital moment, were all too small in size in HSE06, by 30 to 57%. The 5 d⁷ and d⁸ ions of Co, Ni and Cu, whose orbital term is left out, were all too large, by 15 to 216%. For nuclei other than transition-metal guests' own, the method passed its check against 73 measured couplings of 45 centres: HSE06's median error in a coupling's size was 7%, with 65 within 30%. DD-PBE0's was 7%, r²SCAN's 10% and PBEsol's 19%. HSE06's median error in 16 measured quadrupole couplings' sizes was 8%, and 58 of 71 centres had the point group of their source's model. Signs weren't checked, and many of the measured values were read from abstracts or from others' tables. Another 8 measured centres have no finished calculation.", "known_error": "In tests in HSE06 on a few centres, the largest coupling of the atom with the most spin changed by up to 7% in a cell twice as large (5 centres, in SiC, AlN, Si₃N₄ and HfO₂), by up to 3% with a higher cutoff and finer grids (9 centres), and by under 1% when relaxed further (10). In the first two of those tests, weaker couplings changed by up to 11% and 6%. All of those were at the Γ point. For five more centres in smaller cells of InGaZnO₄, In₂O₃ and ZnO, three of them at a mean-value point, the higher cutoff and finer grids changed none by over 4%. In narrower gaps the spin reaches further, and the errors are larger: for Se⁺ in Si, in PBEsol, 512 sites on a mesh changed the nearest Si's coupling by about 20%, and a weaker one by over a factor of two. Each PAW file was tested on a few small radicals or free ions, against all-electron X2C in PySCF in the same functional, with the coupling's operator by our own code. Each isotope below has VASP's error in a for the worst test with s-like spin, and for the worst with pure p or d spin, whose a comes from polarisation alone, where there was such a test. Those errors are percentages of the all-electron HSE06 value, and a positive one lies on the side away from zero. With p or d spin, much of r²SCAN's and PBEsol's difference from HSE06 in a is this error in the core's treatment, so b and the atoms' spins compare the functionals more fairly. The field gradients weren't tested in that way. Quadrupole couplings of B, Zn, Ga, Ge and In may be somewhat off. Searching 47 defects again, with three times the random moves, found a state that was over 0.1 eV lower at 5 of their 154 stable charges (3%), all in oxides.", "definitions": "Couplings are for H = S·A·I, with the state's whole spin S, and include the sign of the isotope's magnetic moment. The isotropic part a is the contact term. The axial part b is half of the dipolar principal value of largest size, so an axial tensor has a + 2b along its axis and a − b across it. At g = 2, 28.0 MHz splits a line by 1 mT. Vzz is the electric field gradient's principal value of largest size, and η is |Vxx − Vyy|/|Vzz|. In the methods other than HSE06, b and Vzz are from the principal values whose axes lie nearest to HSE06's. An atom's spin is the net spin, in electrons, of all the space that is nearer to it than to any other atom, so a vacancy's is shared among its neighbours. The parts by angular momentum are those within its PAW sphere, which misses much of a diffuse orbital and can take in some of a neighbour's. Places are in Å from the defect's middle. They and the axes are in the Cartesian frame of the primitive cell below. A small v is a vacancy.", "notes": ["Spin lies in the d shell of Hf. Except in high-spin d⁵ and octahedral d³, the missing orbital term can change its couplings by up to a factor of three, or even their sign.", "A list of an atom's neighbours stops at twelve, so more can lie within its range of lengths."], "structure_in_HSE06": {"in_words": "One Se lies 0.79 Å from a 3-fold site of O, with 4 Hf at 2.45 to 2.96 Å and 8 O at 2.66 to 2.99 Å.", "atoms_as_element_x_y_z_spin": ["Se 0.00 0.00 0.00 0.01", "Hf -1.12 -2.17 0.16 0.00", "Hf 2.27 0.89 -0.40 0.34", "Hf -0.50 0.31 -2.57 0.01", "O 0.94 2.47 0.29 0.05", "O -0.40 -1.57 2.24 0.00", "O -2.08 -0.93 -1.60 0.00", "O -1.64 1.88 -1.40 0.00", "O 1.29 1.34 -2.26 0.01", "Hf -1.35 0.20 2.63 0.00", "O -2.62 -0.88 1.06 0.00", "O -2.08 1.72 1.26 0.01", "O 2.69 -0.76 1.06 0.01"]}, "spin_on_all_atoms_by_element": {"HSE06": {"Hf": 0.67, "O": 0.32, "Se": 0.01}, "DD-PBE0": {"Hf": 0.67, "O": 0.32, "Se": 0.01}, "r²SCAN": {"Hf": 0.67, "O": 0.32, "Se": 0.01}, "PBEsol": {"Hf": 0.65, "O": 0.34, "Se": 0.01}}, "isotopes": {"⁷⁷Se": {"I": "1/2", "γ/2π_MHz/T": 8.157, "natural_abundance_percent": 7.63, "tests_on_radicals": {"with s-like spin": {"all_electron_a_in_HSE06_MHz": 1098, "VASP's_error_percent": {"HSE06": 2, "r²SCAN": -3, "PBEsol": 5}}, "with pure p spin": {"all_electron_a_in_HSE06_MHz": -26.3, "VASP's_error_percent": {"HSE06": 36, "r²SCAN": 220, "PBEsol": -86}}, "VASP's_error_in_b_in_HSE06_percent": 2}}, "¹⁷⁷Hf": {"I": "7/2", "γ/2π_MHz/T": 1.728, "Q_barn": 3.37, "natural_abundance_percent": 18.6, "tests_on_radicals": {"with pure d spin": "none", "with s-like spin": {"all_electron_a_in_HSE06_MHz": 511, "VASP's_error_percent": {"HSE06": 10, "r²SCAN": 10, "PBEsol": 12}}, "VASP's_error_in_b_in_HSE06_percent": -7}}, "¹⁷O": {"I": "5/2", "γ/2π_MHz/T": -5.774, "Q_barn": -0.0256, "natural_abundance_percent": 0.038, "tests_on_radicals": {"with s-like spin": {"all_electron_a_in_HSE06_MHz": -275, "VASP's_error_percent": {"HSE06": 3, "r²SCAN": 15, "PBEsol": 6}}, "with pure p spin": {"all_electron_a_in_HSE06_MHz": -58.8, "VASP's_error_percent": {"HSE06": 5, "r²SCAN": 69, "PBEsol": 19}}, "VASP's_error_in_b_in_HSE06_percent": 2}}}, "about_the_shells": "No symmetry was imposed on the runs. The approximate point group has those of the crystal's operations that keep the nearby atoms within 0.07 Å (0.2 Å in a flexible network, if its bonds match), and the main spins and their couplings within 15%, in HSE06 or on a mesh if one was run. Spins and tensors are averaged over it, since the supercell and its k-point often have less symmetry than the defect. Where they split like nuclei by more than that, the group found is too low. A shell is the nuclei of one element that lie about as far from the defect's middle and whose principal values match within about 5% of the largest, by symmetry or by chance. Its values are their mean, and its place, neighbours and axis are those of one of them. Only the defect's own atoms, those with the most spin and the most strongly coupled are given, and none that lies nearly as close to the defect's image in the next cell. The values are for one frozen structure, whose spin can be gathered on fewer atoms than ESR finds. A real centre that hops or tunnels between like distortions shows their average, and one on another of the host's sites may differ.", "approximate_point_group": "C1", "shells": [{"nucleus": "⁷⁷Se", "count": 1, "role": "the defect's own", "place_Å": "0.00 0.00 0.00", "from_the_nearest_atom_with_the_most_spin_Å": 2.47, "neighbours": "4 Hf at 2.45 to 2.96 Å and 3 O at 2.66 to 2.78 Å", "spin_on_each_atom": {"HSE06": 0.011, "DD-PBE0": 0.011, "r²SCAN": 0.011, "PBEsol": 0.012}, "spin_in_its_sphere_in_HSE06": {"s": -0.001, "p": -0.005, "d": 0.004}, "isotropic_a_MHz": {"HSE06": -22.1, "DD-PBE0": -21.0, "r²SCAN": -15.1, "PBEsol": -14.4}, "axial_b_MHz": {"HSE06": -1.74, "DD-PBE0": -1.69, "r²SCAN": -1.4, "PBEsol": -1.4}, "principal_values_in_HSE06_MHz": [-25.6, -21.1, -19.7], "axis_of_b_in_HSE06": "1.00 0.01 -0.04"}, {"nucleus": "¹⁷⁷Hf", "count": 1, "role": "the one with the most spin in HSE06", "place_Å": "2.27 0.89 -0.40", "neighbours": "6 O at 2.13 to 2.25 Å and 1 Se at 2.47 Å", "spin_on_each_atom": {"HSE06": 0.342, "DD-PBE0": 0.335, "r²SCAN": 0.309, "PBEsol": 0.263}, "spin_in_its_sphere_in_HSE06": {"s": 0.002, "p": 0.003, "d": 0.308}, "isotropic_a_MHz": {"HSE06": -26.7, "DD-PBE0": -23.5, "r²SCAN": -26.4}, "axial_b_MHz": {"HSE06": -6.59, "DD-PBE0": -6.67, "r²SCAN": -4.75, "PBEsol": -5.68}, "principal_values_in_HSE06_MHz": [-39.8, -26.0, -14.1]}, {"nucleus": "¹⁷⁷Hf", "count": 1, "place_Å": "4.16 3.29 0.06", "from_the_nearest_atom_with_the_most_spin_Å": 3.09, "neighbours": "7 O at 2.05 to 2.27 Å", "spin_on_each_atom": {"HSE06": 0.172, "DD-PBE0": 0.172, "r²SCAN": 0.168, "PBEsol": 0.151}, "spin_in_its_sphere_in_HSE06": {"s": 0.001, "p": 0.003, "d": 0.148}, "isotropic_a_MHz": {"HSE06": -22.2, "DD-PBE0": -20.9, "r²SCAN": -28.8, "PBEsol": -12.2}, "axial_b_MHz": {"HSE06": 5.99, "DD-PBE0": 6.12, "r²SCAN": 5.3, "PBEsol": 5.61}, "principal_values_in_HSE06_MHz": [-30.7, -25.6, -10.2], "axis_of_b_in_HSE06": "0.97 0.25 0.05"}, {"nucleus": "¹⁷O", "count": 1, "place_Å": "3.79 1.88 -1.51", "from_the_nearest_atom_with_the_most_spin_Å": 2.13, "neighbours": "4 Hf at 2.13 to 2.27 Å", "spin_on_each_atom": {"HSE06": 0.076, "DD-PBE0": 0.076, "r²SCAN": 0.072, "PBEsol": 0.068}, "spin_in_its_sphere_in_HSE06": {"p": 0.014}, "isotropic_a_MHz": {"HSE06": 0.93, "DD-PBE0": 0.86, "r²SCAN": -3.83, "PBEsol": 1.93}, "core's_part_of_a_in_HSE06_MHz": 2.86, "axial_b_MHz": {"HSE06": -6.33, "DD-PBE0": -6.31, "r²SCAN": -5.96, "PBEsol": -5.43}, "principal_values_in_HSE06_MHz": [-11.7, 8.57, 5.95], "axis_of_b_in_HSE06": "-0.53 0.72 0.45", "quadrupole_coupling_eQVzz/h_MHz": {"HSE06": -0.4, "DD-PBE0": -0.39, "r²SCAN": -0.34, "PBEsol": -0.31}, "η_in_HSE06": 0.4}, {"nucleus": "¹⁷⁷Hf", "count": 1, "place_Å": "4.61 5.42 -2.55", "from_the_nearest_atom_with_the_most_spin_Å": 5.53, "neighbours": "7 O at 2.05 to 2.27 Å", "spin_on_each_atom": {"HSE06": 0.006, "DD-PBE0": 0.006, "r²SCAN": 0.007, "PBEsol": 0.009}, "spin_in_its_sphere_in_HSE06": {"d": 0.005}, "isotropic_a_MHz": {"HSE06": 10.7, "DD-PBE0": 11.1, "r²SCAN": 10.3, "PBEsol": 12.7}, "axial_b_MHz": {"HSE06": -0.28, "DD-PBE0": -0.29, "r²SCAN": -0.29, "PBEsol": -0.37}, "principal_values_in_HSE06_MHz": [11.2, 10.9, 10.2], "axis_of_b_in_HSE06": "0.69 0.02 0.72"}, {"nucleus": "¹⁷⁷Hf", "count": 1, "place_Å": "3.74 0.23 2.68", "from_the_nearest_atom_with_the_most_spin_Å": 3.48, "neighbours": "7 O at 2.05 to 2.24 Å", "spin_on_each_atom": {"HSE06": 0.013, "DD-PBE0": 0.013, "r²SCAN": 0.015, "PBEsol": 0.017}, "spin_in_its_sphere_in_HSE06": {"d": 0.012}, "isotropic_a_MHz": {"HSE06": 8.05, "DD-PBE0": 8.03, "r²SCAN": 5.24, "PBEsol": 6.36}, "axial_b_MHz": {"HSE06": -0.33, "DD-PBE0": -0.34, "r²SCAN": -0.33, "PBEsol": -0.44}, "principal_values_in_HSE06_MHz": [8.56, 8.2, 7.39], "axis_of_b_in_HSE06": "0.51 0.53 0.68"}, {"nucleus": "¹⁷O", "count": 1, "place_Å": "0.94 2.47 0.29", "from_the_nearest_atom_with_the_most_spin_Å": 2.18, "neighbours": "3 Hf at 2.03 to 2.18 Å", "spin_on_each_atom": {"HSE06": 0.051, "DD-PBE0": 0.051, "r²SCAN": 0.047, "PBEsol": 0.045}, "spin_in_its_sphere_in_HSE06": {"p": 0.003}, "isotropic_a_MHz": {"HSE06": -2.89, "DD-PBE0": -3.09, "r²SCAN": -6.51, "PBEsol": -1.98}, "core's_part_of_a_in_HSE06_MHz": 0.62, "axial_b_MHz": {"HSE06": -2.36, "DD-PBE0": -2.33, "r²SCAN": -2.07, "PBEsol": -1.77}, "principal_values_in_HSE06_MHz": [-7.6, -1.02, -0.04], "axis_of_b_in_HSE06": "0.47 0.78 -0.41", "quadrupole_coupling_eQVzz/h_MHz": {"HSE06": 1.81, "DD-PBE0": 1.76, "r²SCAN": 1.63, "PBEsol": 1.39}, "η_in_HSE06": 0.75}, {"nucleus": "¹⁷⁷Hf", "count": 1, "place_Å": "-3.60 2.81 2.23", "from_the_nearest_atom_with_the_most_spin_Å": 6.71, "neighbours": "7 O at 2.04 to 2.26 Å", "spin_on_each_atom": {"HSE06": 0.002, "DD-PBE0": 0.002, "r²SCAN": 0.003, "PBEsol": 0.005}, "spin_in_its_sphere_in_HSE06": {"d": 0.002}, "isotropic_a_MHz": {"HSE06": 7.03, "DD-PBE0": 7.22, "r²SCAN": 7.43, "PBEsol": 10.2}, "axial_b_MHz": {"HSE06": 0.07, "DD-PBE0": 0.08, "r²SCAN": 0.11, "PBEsol": 0.15}, "principal_values_in_HSE06_MHz": [7.18, 6.98, 6.92], "axis_of_b_in_HSE06": "0.92 0.38 -0.02"}], "agreement_between_methods": {"about": "Each is against HSE06. The overlap is 1 − Σ|s − s′|/Σ(|s| + |s′|) over all atoms, and is 1 where their spins are the same. The counts and the mean are over the shells above that have a principal value of 5 MHz or more in HSE06, and the mean is of the changes' sizes, in the principal value whose axis lies nearest to that of HSE06's largest. DD-PBE0 has nearly HSE06's share of exact exchange in this host, so their agreement is little test.", "DD-PBE0": {"overlap_of_the_atoms'_spins": 0.99, "shells_with_the_same_sign_of_a": "8 of 8", "same_strongest_shell": true, "mean_change_in_the_largest_principal_value_percent": 3}, "r²SCAN": {"overlap_of_the_atoms'_spins": 0.95, "shells_with_the_same_sign_of_a": "7 of 8", "same_strongest_shell": false, "mean_change_in_the_largest_principal_value_percent": 22}, "PBEsol": {"overlap_of_the_atoms'_spins": 0.88, "shells_with_the_same_sign_of_a": "8 of 8", "same_strongest_shell": false, "mean_change_in_the_largest_principal_value_percent": 33}}, "host_crystal": {"space_group": "P2_1/c", "primitive_cell_Å": ["5.1136 0.0000 -0.0068", "0.0000 5.1816 0.0000", "-0.8647 0.0000 5.2237"], "supercell_matrix": [[-1, 2, -1], [1, 2, 1], [2, -1, -1]], "nearest_image_Å": 12.4}, "run_times": ["a rough start in PBEsol or PBEsol+U, an HSE06 relaxation, and the couplings in HSE06 and then in the three other methods, in VASP (144 atoms): 9,308 s on 16 vCPUs (AMD EPYC)."]}